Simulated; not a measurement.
{"formula": "Sr5SeS4", "space_group": "C2/m", "property": "point defect", "of": {"defect": "interstitial Sr"}, "method": {"name": "HSE06 supercell at one k-point, with the atoms held where r²SCAN+rVV10 left them after a search in PBEsol, and corrected for its size", "program": "VASP 6.6.1, with our DFT code for the band gap and the permittivities, and pydefect 0.10.1 for the correction"}, "notes": ["Charges from +2 to 0 were calculated, in a supercell of 50 atoms whose images lie 10.5 Å apart. There, at one mean-value k-point, away from Γ, VASP relaxed six defect structures with PBEsol, and then, with r²SCAN+rVV10, the best at each charge that the defect held. A relaxation stops, often at its first step in the second functional, once it is predicted to gain under 4 meV more in the first or 8 meV in the second, and that gain is counted. One that runs out of steps may have up to 50 meV left. The size correction (after Kumagai and Oba) uses a static permittivity of 10.3.", "Only its likeliest places were calculated, so a lower one may have been missed. Only the nearest neighbours are listed, so longer bonds may be left out.", "The remaining notes are on the crystal's structure and ground state.", "The gap in r²SCAN+rVV10 is typically 20 to 30% too narrow, by our tests."], "caution": "Some of these results are doubtful; see the notes after them.", "structure": {"cell": {"a": 14.216, "b": 4.285, "c": 10.502, "beta": 119.5}, "sites": [["Sr", "2a", 0, 0, 0], ["Sr", "4i", 0.2019, 0, 0.8045], ["Sr", "4i", 0.3969, 0, 0.6034], ["Se", "2c", 0, 0, 0.5], ["S", "4i", 0.2007, 0, 0.2981], ["S", "4i", 0.4008, 0, 0.0996]], "relaxed_in": "r²SCAN+rVV10", "starting_structure": "a calculated one from the Alexandria database"}, "values": {"host_band_gap_eV": 3.29, "stable_charges": null, "transition_levels": [{"charges": "+2/0", "above_valence_band_eV": null, "below_conduction_band_eV": null}]}, "ground_state": {"method": "r²SCAN+rVV10", "program": "our DFT code", "energy_above_hull_meV_per_atom": 5, "magnetic_order": "none"}, "notes_on_the_results": {"notes": ["VASP then ran HSE06 on two of the defect's structures and on the perfect cell, with the atoms held. Those are the states that were stable in r²SCAN or might become so, and the hybrid hasn't tested any other charge. The valence-band top is the perfect cell's highest level, moved by r²SCAN's step from its k-point to the true top, and the gap of 3.3 eV is HSE06's by our DFT code.", "A carrier is widely spread in the hybrid. In so small a cell its exchange with itself and the size correction then make its level too deep, so that isn't settled.", "As the Fermi level rises through the gap, the defect's charge seems to go from +2 to 0. (+2/0) isn't settled, and came out 2.95 eV above the valence-band top and 0.34 eV below the conduction-band bottom. It takes more than one electron at once (negative U), and there the charge +1 lies 0.13 eV higher by a hydrogen-like estimate. No negative state was found to be stable in the gap.", "Counting from the valence-band top, the study from r²SCAN+rVV10's energies, in the same gap, has (+2/0) at 3.04 eV.", "At a charge of +2, it has 2 S at 2.68 Å, 2 Se at 2.77 Å and 4 Sr at 3.06 to 3.17 Å. At a charge of 0, it has 2 S at 2.69 Å, 2 Se at 2.79 Å and 4 Sr at 3.03 to 3.14 Å.", "At a charge of 0 a carrier has a wide orbital, which in so small a cell gains up to 0.09 eV too much by exchange with itself, so it may be bound that much less.", "No run was made at a negative charge, since the search stops where PBEsol shows no level of the defect's own for more electrons, so such a state isn't ruled out.", "HSE06 often makes so wide a gap too narrow, by a few tenths of an eV or, in the widest, by over 2 eV, so levels may lie further from one edge or both than is given, and one just inside the true gap may be missed."], "on_the_method": {"known_error": "This sort of defect wasn't checked systematically, but donors' levels deeper than 0.1 eV were 0.3 eV from measured ones on average, and anion vacancies' 0.5 eV."}}, "run_times": {"this_property": ["Our DFT code, r²SCAN single point, 2 runs (10 atoms): 6 s (36 k-points) and 16 s (144 k-points) on 4 vCPUs (AMD EPYC).", "Our DFT code, r²SCAN single point with band energies (10 atoms, 36 k-points, bands at 86 k-points): 8 s on 16 vCPUs (AMD EPYC).", "Our DFT code, r²SCAN single point with band energies (10 atoms, 36 k-points, bands at 33 k-points): 13 s on 4 vCPUs (AMD EPYC).", "Our DFT code, HSE06 single point with band energies (10 atoms, 36 k-points, bands at 1 k-point): 43 s on 16 vCPUs (Intel Xeon).", "Our DFT code, r²SCAN single point with band energies (10 atoms, 81 k-points, bands at 4 k-points): 12 s on 4 vCPUs (Intel Xeon).", "Our DFT code, r²SCAN DFPT Γ-point phonons, permittivity and Born charges with their ground state (10 atoms, 36 k-points, further k-points of its own for the field's response): 22 s on 16 vCPUs (Intel Xeon).", "pydefect, finite-size charge corrections, 6 runs: 2 to 3 s each on 4 vCPUs (AMD EPYC), summing to 14 s.", "Its runs, timed or not, include those on the perfect crystal, and the semilocal search for the defect's structures."]}}